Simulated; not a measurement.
{"formula": "Ti(SeO3)2", "space_group": "R3", "property": "electric field gradients and quadrupole couplings", "method": {"name": "r²SCAN+rVV10", "program": "dft", "known_error": "In our tests on 74 crystals, 83 quadrupole couplings of various elements lay typically 10% from the measured ones, and within 25% four times in five, though small ones can be far off."}, "notes": ["The gradients are for atoms at rest. Vzz is the tensor's principal value of largest size. A coupling is the size of eQVzz/h, for the isotope's tabulated quadrupole moment Q (Stone, IAEA, INDC(NDS)-0833, 2021). A site's number counts its element's sites in the structure's order.", "The remaining notes are on the crystal's structure and ground state.", "The gap in r²SCAN+rVV10 is typically 20 to 30% too narrow, by our tests."], "structure": {"cell": {"a": 4.898, "c": 18.217}, "sites": [["Ti", "3a", 0, 0, 0], ["Se", "3a", 0, 0, 0.2298], ["Se", "3a", 0, 0, 0.4374], ["O", "9b", -0.0028, 0.6295, 0.6025], ["O", "9b", -0.0026, 0.3684, 0.7314]], "relaxed_in": "r²SCAN+rVV10", "starting_structure": "a calculated one from the Alexandria database"}, "values": {"sites": {"Ti": {"Vzz_1e21_V_per_m2": -2.11, "asymmetry": 0.0, "Vzz_axis": "along c", "isotope": "49Ti", "quadrupole_coupling_size_MHz": 12.6, "highest_NQR_line_MHz": 2.7}, "Se1": {"Vzz_1e21_V_per_m2": -37.0, "asymmetry": 0.0}, "Se2": {"Vzz_1e21_V_per_m2": -37.0, "asymmetry": 0.0}, "O1": {"Vzz_1e21_V_per_m2": 13.8, "asymmetry": 0.24, "isotope": "17O", "quadrupole_coupling_size_MHz": 8.52, "highest_NQR_line_MHz": 2.53}, "O2": {"Vzz_1e21_V_per_m2": 13.8, "asymmetry": 0.23, "isotope": "17O", "quadrupole_coupling_size_MHz": 8.56, "highest_NQR_line_MHz": 2.54}}}, "ground_state": {"method": "r²SCAN+rVV10", "program": "dft", "energy_above_hull_meV_per_atom": 64, "magnetic_order": "none"}, "notes_on_the_results": {"notes": ["The remaining notes are on the crystal's structure and ground state.", "The crystal lies 64 meV per atom above another structure of this formula, a measured one (COD 1530271) in space group P2_1/c."]}, "run_times": {"this_property": ["r²SCAN+rVV10 single point with electric field gradients (9 atoms, 320 k-points): 22 s on 4 vCPUs (AMD EPYC)."]}}